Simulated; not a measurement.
{"formula": "BaCu2S2", "space_group": "Pnma", "property": "dielectric response", "method": {"name": "r²SCAN perturbation theory, at 0 K", "program": "dft"}, "notes": ["In our tests on crystals that have gaps under 1.5 eV and no Pb or Bi, the electronic permittivity was up to 40% off.", "Our six compounds of Cu had electronic permittivities 15 to 38% too high.", "The indices and the reflectance, at normal incidence, hold well below the gap and above the vibrations, and the polarisability is by Clausius and Mossotti's relation. A single permittivity is a mean over directions, and the single index and the reflectance follow from the mean electronic permittivity. The principal indices are listed lowest first, and the birefringence is their spread.", "Tensors have x along a and y in the plane of a and b, and a Born tensor is that of the atom at its site's listed position, with a row for each direction of the field. An element's sites are numbered in the structure's order.", "The listed frequencies are harmonic, at Γ and transverse, with each degenerate set given once. Stability away from Γ wasn't calculated.", "The remaining notes are on the crystal's structure and ground state.", "A real form can lie above another if it is made at high pressure or temperature. DFT can also misrank two forms, as r²SCAN puts rutile above anatase, and hcp Co above bcc.", "r²SCAN puts Cu's and Ag's filled d levels too high, so such a compound's gap is typically 0.6 to 1.1 eV too narrow, and can close."], "caution": "Some of these results are doubtful; see the notes after them.", "values": {"static_permittivity": 16.3, "electronic_permittivity": 7.94, "ionic_permittivity": 8.41, "refractive_index": 2.82, "principal_refractive_indices": [2.733, 2.785, 2.933], "birefringence": 0.2, "reflectance_below_the_gap": 0.227, "electronic_polarisability_Å3_per_formula_unit": 16.1, "static_permittivity_tensor": [[17.6, 0, 0], [0, 15.5, 0], [0, 0, 15.9]], "electronic_permittivity_tensor": [[7.47, 0, 0], [0, 7.76, 0], [0, 0, 8.6]], "born_charges_e": [{"site": "Ba", "mean": 2.96, "tensor": [[2.92, 0, 0.32], [0, 2.63, 0], [-0.22, 0, 3.34]]}, {"site": "Cu1", "mean": 0.78, "tensor": [[0.54, 0, -0.05], [0, 0.77, 0], [-0.12, 0, 1.01]]}, {"site": "Cu2", "mean": 0.82, "tensor": [[0.8, 0, -0.08], [0, 1.02, 0], [-0.14, 0, 0.65]]}, {"site": "S1", "mean": -2.28, "tensor": [[-2.21, 0, -0.05], [0, -2.01, 0], [-0.21, 0, -2.63]]}, {"site": "S2", "mean": -2.28, "tensor": [[-2.05, 0, -0.08], [0, -2.42, 0], [-0.26, 0, -2.37]]}], "infrared_active_frequencies_cm-1": [64, 65, 73, 78, 86, 98, 102, 105, 114, 122, 136, 139, 158, 160, 161, 204, 214, 225, 235, 253, 272, 274], "permittivity_that_each_adds": [0.25, 0.09, 0.28, 0.05, 0.21, 0.05, 0.21, 0.25, 0.99, 0.17, 0.05, 0.01, 1.66, 1.83, 0.35, 1.64, 0.01, 0.01, 0.01, 0.23, 0.03, 0.01], "other_optical_frequencies_cm-1": [47, 48, 65, 70, 74, 77, 81, 81, 86, 87, 87, 89, 96, 97, 99, 103, 112, 116, 118, 131, 132, 163, 191, 193, 196, 199, 241, 251, 256, 260, 268, 268, 275, 290, 295], "highest_polar_longitudinal_frequency_cm-1": 278}, "structure": {"cell": {"a": 9.238, "b": 4.026, "c": 10.356}, "sites": [["Ba", "4c", 0.2394, 0.25, 0.1759], ["Cu", "4c", 0.0567, 0.25, 0.8858], ["Cu", "4c", 0.0828, 0.25, 0.4561], ["S", "4c", 0.3433, 0.25, 0.4586], ["S", "4c", 0.4814, 0.25, 0.8332]], "relaxed_in": "r²SCAN", "starting_structure": "a measured one from the Crystallography Open Database"}, "ground_state": {"method": "r²SCAN", "program": "dft", "energy_above_hull_meV_per_atom": 9, "magnetic_order": "none"}, "notes_on_the_results": {"notes": ["The k-mesh may be coarse for the vibrations. It wasn't refined further, since a small error in their forces would change the static permittivity by under 4%.", "The least direct gap is only 1.34 eV in r²SCAN, whose gaps are usually too narrow, so the electronic permittivity and the figures that follow from it may be too large. In our tests r²SCAN's ε∞ was 7% above measurement in GaAs, but 29% in Cu₂O, whose band edge has d states.", "Of the 8.41 that the ions add to the mean permittivity, 1.83 comes from the vibration at 160 cm⁻¹ (kinetic energy 87% S), 1.66 from that at 158 cm⁻¹ (63% S and 35% Cu) and 1.64 from that at 204 cm⁻¹ (79% S and 15% Cu). The lowest vibration that adds 0.1 or more is at 64 cm⁻¹ (89% Cu), and adds 0.25. The polar vibrations' mean frequency, weighted by what each adds and taken over inverse squares, is 129 cm⁻¹.", "The lowest optical vibration's kinetic energy is 48% Ba and 47% Cu, and the highest one's 99% S.", "The structure's symmetry forbids piezoelectricity.", "The remaining notes are on the crystal's structure and ground state.", "The crystal lies 9 meV per atom above another structure of this formula, one from our own calculations in space group P2_1/c."], "on_the_method": {"known_error": "In our tests against measurements, in r²SCAN, electronic permittivities over 5, in transition metals' compounds, were typically 16% too high (12 crystals), and static ones under 20 in those compounds were 13% off (10, mostly measured at room temperature)."}}, "run_times": {"this_property": ["r²SCAN DFPT Γ-point phonons, permittivity and Born charges with their ground state (20 atoms, 72 k-points, 200-point k-mesh for the density and further k-points of its own for the field's response): 10 s on one H100 GPU."]}}